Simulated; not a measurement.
{"material": "amorphous SiO₂/largely crystalline HfO₂ with an oxide layer of 75% Rb and 25% Ti", "family": "dipole layers between amorphous silica and largely crystalline hafnia", "design": {"dopant": "Ti", "codopant": "Rb", "share": 75}, "added_cations_1e14_per_cm2": {"Rb": 5.44, "Ti": 1.81}, "method": "Learned potentials made this structure. NEP89 quenched the two films, and PET-MAD relaxed them, and then, with every mass set to 25 u, melted the middle of the stack at 5000 K, held it at 3200 K for 4.5 ps, cooled it to 1400 K in 9 ps and then to 100 K, and relaxed it. r²SCAN at 500 eV (PAW, Γ point, dipole correction) then relaxed it for up to 12 steps, towards 0.12 eV/Å. Atoms tagged 0 stayed where the potentials put them, and those tagged 2 moved as one body. The undoped stacks' and crystalline oxides' values were calculated beforehand in the DFT code, with the same PAW files. A threshold shift is the vacuum step of a blank, which is the same stack with a layer of HfO₂, less this stack's.", "check_against_measurements": "This method missed its check: for six elements, differences between mean shifts were 0.32 V off, where 0.25 was allowed and predicting no change gives 0.44. That supports a large change's direction, and not its size. The other quantities are unchecked. No measured shift was compared for Rb. Measured with Ti alone, in other stacks: about +0.25 V for 1 nm of its oxide (Maeng et al., Applied Physics Letters 96, 082905, 2010).", "limits": "There is no silicon channel, gate metal or fixed charge, and the layer was put at the interface by hand. The potentials have no explicit long-range electrostatics. PET-MAD's energies favour large dipoles more than r²SCAN's do, so it probably exaggerates differences between layers. The slab's free faces can set its gap. The melt's height is fixed by an assumed volume for each oxide, which the added thickness mostly repeats.", "note": "This is one small glass. Its step scatters from glass to glass by 0.6 to 1.2 V, depending on the layer, so only the mean of many is a prediction. A state's shares are as the DFT code divides it among the atoms, and another division would give other shares.", "zero_of_the_shifts": "The blank only adds HfO₂ to HfO₂, which should shift nothing, yet its vacuum step lies 0.26 ± 0.05 V from that of the stack with no layer, for an unknown cause. So the zero of these shifts is unsure by about that much, and those from the blank were mostly more negative than the measured ones.", "threshold_shift_of_all_cells_V": {"mean": -1.564, "standard_error": 0.106, "cells": 126, "mean_from_the_stack_with_no_layer": -1.302}, "r2SCAN": {"vacuum_step_hafnia_less_silica_eV": -0.155, "slab_gap_eV": 3.448, "highest_filled_state_shares": {"Si": 0.0, "O": 0.93, "Hf": 0.05, "Rb": 0.01, "Ti": 0.01}, "lowest_empty_state_shares": {"Si": 0.23, "O": 0.67, "Hf": 0.0, "Rb": 0.09, "Ti": 0.01}, "threshold_shift_V": -1.371, "largest_force_left_eV_per_angstrom": 0.17, "dopants": {"Rb": {"effective_coordination_number": 7.26, "oxygen_bond_angstrom": 3.086, "share_of_its_oxygens_on_Si": 0.59, "share_of_its_oxygens_on_Hf": 0.41}, "Ti": {"effective_coordination_number": 3.86, "oxygen_bond_angstrom": 1.818, "share_of_its_oxygens_on_Si": 0.14, "share_of_its_oxygens_on_Hf": 0.71}}, "Si_O_Si_bridges": 47, "oxygens_on_one_Si": 3, "O_O_bonds": 0}, "structure_from_the_learned_potentials": {"cell_angstrom": [10.5, 10.5, 30.0], "elements": "Si Si O O Si O Si O Si Si O O O O O O Si O O Si O O Si O O O O O Si O O O O Si O O Si Si O O Si O Si Si O O Si Si O O O O O O Si O O O O O O O Si O O Si O Si Si O O Si O O O Hf Hf O Hf Hf O Hf Hf O O O O O O Hf O O O O O O O O O Hf Hf O O O Hf Hf O O O Hf O O O O Hf O Hf O O Hf Hf O Hf Hf Hf Hf O O O O O Hf O Hf O O O O O Hf O O O Hf O O Rb Rb Ti O O Ti Rb Rb O Rb O O Rb", "tags": "101011110001111000100001101100000001100111100011101010011100011000010001112212221112122122111221222121121112122221211122121121211122221121211122111111111111111", "positions_angstrom": [[0.926, 4.131, 12.22], [3.743, 7.962, 6.514], [7.739, 6.116, 12.756], [6.683, 7.696, 8.408], [9.354, 6.561, 12.485], [1.248, 7.776, 9.886], [6.577, 10.006, 12.655], [2.719, 5.624, 9.567], [7.82, 4.75, 7.566], [2.595, 2.684, 7.843], [5.491, 1.182, 6.68], [0.181, 0.203, 13.17], [5.012, 5.748, 12.865], [5.387, 0.669, 13.055], [6.012, 9.988, 10.937], [7.615, 5.301, 9.085], [2.109, 6.927, 8.823], [10.08, 1.79, 8.679], [6.137, 6.719, 10.795], [6.416, 6.373, 9.293], [4.412, 10.348, 8.642], [3.906, 3.559, 8.162], [4.159, 0.345, 7.106], [7.084, 10.074, 14.282], [6.173, 8.328, 12.812], [9.396, 4.462, 7.403], [4.328, 3.092, 12.972], [4.276, 1.425, 10.831], [6.806, 7.455, 6.797], [1.114, 6.364, 7.691], [6.284, 1.548, 9.176], [2.072, 2.208, 9.279], [2.573, 7.153, 5.661], [4.028, 4.717, 9.283], [5.128, 5.672, 8.63], [0.602, 3.724, 10.657], [10.126, 8.092, 9.955], [6.64, 1.864, 7.611], [7.368, 5.939, 6.541], [2.437, 4.86, 12.37], [1.319, 1.326, 13.741], [10.217, 5.132, 12.629], [9.716, 0.124, 11.852], [9.496, 8.738, 6.869], [3.752, 9.564, 6.213], [1.523, 3.654, 7.17], [4.159, 1.513, 12.454], [0.549, 2.263, 9.903], [4.53, 4.244, 10.735], [0.493, 5.216, 5.474], [4.645, 7.919, 15.814], [6.892, 3.44, 7.334], [1.464, 1.108, 15.272], [9.544, 8.254, 8.43], [1.056, 6.641, 6.099], [9.402, 6.95, 10.852], [10.098, 9.442, 10.817], [10.281, 1.443, 11.068], [3.296, 7.754, 8.078], [2.926, 1.389, 6.952], [8.011, 1.134, 7.213], [7.087, 9.335, 16.97], [4.05, 4.528, 12.259], [10.473, 7.84, 5.916], [5.292, 7.533, 6.181], [9.605, 1.288, 7.185], [10.063, 10.273, 6.804], [5.259, 0.479, 9.926], [0.107, 3.94, 6.466], [7.954, 8.522, 6.326], [10.096, 2.412, 6.077], [6.283, 6.788, 12.392], [1.751, 5.041, 17.169], [8.417, 5.756, 20.577], [1.902, 3.999, 22.71], [8.622, 0.498, 24.091], [4.219, 4.347, 20.37], [4.62, 7.504, 22.516], [3.375, 0.5, 24.101], [6.036, 2.25, 22.991], [2.923, 1.187, 18.726], [7.15, 9.545, 19.229], [8.504, 1.991, 18.121], [9.873, 4.003, 22.505], [0.557, 9.235, 20.902], [9.872, 0.501, 22.509], [4.671, 2.254, 24.467], [3.216, 9.468, 20.452], [4.621, 0.504, 22.513], [0.789, 5.75, 22.991], [0.913, 2.853, 13.208], [6.576, 6.126, 17.104], [3.507, 2.956, 16.969], [9.87, 7.502, 22.506], [1.901, 7.502, 22.711], [5.373, 4.059, 18.792], [9.919, 2.253, 24.465], [7.479, 9.251, 24.515], [7.479, 5.746, 24.52], [4.74, 2.02, 18.192], [6.036, 9.25, 22.993], [0.239, 7.347, 18.744], [5.247, 8.249, 18.623], [2.228, 2.251, 24.526], [9.545, 7.563, 20.346], [9.942, 0.352, 20.414], [6.554, 1.026, 18.777], [2.23, 9.251, 24.526], [8.532, 9.368, 20.745], [3.374, 7.501, 24.103], [7.151, 0.5, 22.7], [4.621, 4.008, 22.516], [1.901, 0.501, 22.713], [8.087, 4.004, 18.667], [0.788, 2.25, 22.995], [9.018, 0.039, 18.621], [6.949, 5.611, 19.048], [5.708, 5.851, 20.758], [9.92, 9.247, 24.466], [8.625, 7.497, 24.092], [9.504, 4.118, 20.387], [7.478, 2.248, 24.514], [2.983, 0.9, 20.699], [4.395, 7.939, 20.427], [0.787, 9.25, 22.994], [1.484, 5.819, 19.026], [7.151, 4.0, 22.701], [2.52, 3.853, 19.515], [8.925, 2.165, 20.301], [4.506, 2.254, 20.511], [7.148, 7.498, 22.707], [3.374, 4.0, 24.102], [9.92, 5.748, 24.462], [8.624, 3.998, 24.09], [3.274, 6.295, 19.912], [0.157, 4.276, 18.862], [4.671, 5.751, 24.477], [5.008, 0.802, 16.529], [2.228, 5.751, 24.522], [1.692, 3.066, 17.798], [7.866, 7.571, 19.022], [0.493, 5.772, 20.913], [4.673, 9.253, 24.472], [6.034, 5.748, 22.998], [7.758, 1.646, 16.276], [2.699, 0.952, 12.872], [7.647, 3.211, 11.339], [4.138, 5.137, 15.727], [6.602, 0.309, 15.884], [1.075, 1.745, 20.844], [8.123, 0.134, 12.12], [5.916, 7.831, 16.931], [2.718, 9.67, 16.898], [2.153, 8.368, 12.81], [5.953, 9.19, 20.9], [9.508, 5.539, 16.244], [10.413, 2.095, 17.566], [9.936, 7.618, 13.477], [9.757, 9.745, 15.743]]}, "structure_after_r2SCAN": {"cell_angstrom": [10.5, 10.5, 30.0], "elements": "Si Si O O Si O Si O Si Si O O O O O O Si O O Si O O Si O O O O O Si O O O O Si O O Si Si O O Si O Si Si O O Si Si O O O O O O Si O O O O O O O Si O O Si O Si Si O O Si O O O Hf Hf O Hf Hf O Hf Hf O O O O O O Hf O O O O O O O O O Hf Hf O O O Hf Hf O O O Hf O O O O Hf O Hf O O Hf Hf O Hf Hf Hf Hf O O O O O Hf O Hf O O O O O Hf O O O Hf O O Rb Rb Ti O O Ti Rb Rb O Rb O O Rb", "tags": "101011110001111000100001101100000001100111100011101010011100011000010001112212221112122122111221222121121112122221211122121121211122221121211122111111111111111", "positions_angstrom": [[0.944, 4.197, 12.143], [3.743, 7.962, 6.514], [7.77, 6.202, 12.786], [6.683, 7.696, 8.408], [9.387, 6.615, 12.456], [1.251, 7.78, 9.875], [6.573, 9.956, 12.618], [2.721, 5.623, 9.559], [7.82, 4.75, 7.566], [2.595, 2.684, 7.843], [5.491, 1.182, 6.68], [0.203, 0.279, 13.164], [5.05, 5.682, 12.842], [5.418, 0.65, 13.032], [6.062, 9.995, 10.898], [7.615, 5.301, 9.085], [2.109, 6.927, 8.823], [10.08, 1.79, 8.679], [6.159, 6.667, 10.798], [6.416, 6.373, 9.293], [4.412, 10.348, 8.642], [3.906, 3.559, 8.162], [4.159, 0.345, 7.106], [7.062, 9.843, 14.201], [5.994, 8.301, 12.712], [9.396, 4.462, 7.403], [4.341, 3.069, 12.947], [4.232, 1.354, 10.852], [6.806, 7.455, 6.797], [1.114, 6.364, 7.691], [6.284, 1.548, 9.176], [2.072, 2.208, 9.279], [2.573, 7.153, 5.661], [4.028, 4.717, 9.283], [5.128, 5.672, 8.63], [0.61, 3.777, 10.587], [10.142, 8.131, 9.956], [6.64, 1.864, 7.611], [7.368, 5.939, 6.541], [2.467, 4.881, 12.315], [1.296, 1.418, 13.715], [10.221, 5.167, 12.56], [9.738, 0.147, 11.844], [9.496, 8.738, 6.869], [3.752, 9.564, 6.213], [1.523, 3.654, 7.17], [4.169, 1.482, 12.48], [0.54, 2.292, 9.894], [4.535, 4.2, 10.711], [0.493, 5.216, 5.474], [4.417, 7.307, 15.49], [6.892, 3.44, 7.334], [1.288, 1.434, 15.274], [9.544, 8.254, 8.43], [1.056, 6.641, 6.099], [9.377, 7.004, 10.831], [10.128, 9.501, 10.779], [10.261, 1.496, 11.066], [3.296, 7.754, 8.078], [2.926, 1.389, 6.952], [8.011, 1.134, 7.213], [6.92, 8.647, 16.679], [4.068, 4.504, 12.231], [10.473, 7.84, 5.916], [5.292, 7.533, 6.181], [9.605, 1.288, 7.185], [10.063, 10.273, 6.804], [5.26, 0.476, 9.923], [0.107, 3.94, 6.466], [7.954, 8.522, 6.326], [10.096, 2.412, 6.077], [6.276, 6.768, 12.392], [1.475, 4.357, 16.778], [8.248, 5.119, 20.292], [1.719, 3.324, 22.398], [8.439, -0.177, 23.78], [4.052, 3.672, 20.04], [4.437, 6.829, 22.204], [3.192, -0.175, 23.789], [5.853, 1.575, 22.679], [2.632, 0.514, 18.392], [6.993, 8.834, 18.93], [8.255, 1.404, 17.9], [9.69, 3.327, 22.193], [0.388, 8.594, 20.561], [9.688, -0.174, 22.197], [4.488, 1.578, 24.156], [3.046, 8.783, 20.059], [4.438, -0.171, 22.201], [0.606, 5.075, 22.679], [0.946, 2.904, 13.096], [6.387, 5.497, 16.801], [3.42, 2.319, 16.64], [9.687, 6.826, 22.194], [1.718, 6.827, 22.399], [5.281, 3.368, 18.539], [9.736, 1.578, 24.154], [7.296, 8.576, 24.203], [7.296, 5.071, 24.208], [4.471, 1.35, 17.908], [5.853, 8.575, 22.681], [0.121, 6.621, 18.414], [5.063, 7.512, 18.313], [2.045, 1.575, 24.215], [9.423, 6.895, 20.026], [9.727, -0.294, 20.116], [6.319, 0.288, 18.353], [2.046, 8.576, 24.214], [8.366, 8.679, 20.447], [3.19, 6.825, 23.791], [6.968, -0.175, 22.388], [4.438, 3.333, 22.204], [1.718, -0.175, 22.401], [7.983, 3.428, 18.376], [0.605, 1.575, 22.683], [8.77, -0.6, 18.343], [6.785, 4.979, 18.767], [5.528, 5.206, 20.45], [9.737, 8.571, 24.154], [8.442, 6.822, 23.78], [9.335, 3.463, 20.098], [7.295, 1.573, 24.202], [2.747, 0.208, 20.369], [4.224, 7.24, 20.141], [0.604, 8.574, 22.682], [1.333, 5.029, 18.709], [6.968, 3.325, 22.389], [2.468, 3.182, 19.024], [8.668, 1.519, 20.043], [4.264, 1.553, 20.189], [6.965, 6.823, 22.396], [3.19, 3.325, 23.79], [9.737, 5.072, 24.151], [8.441, 3.322, 23.778], [3.097, 5.612, 19.591], [0.067, 3.452, 18.624], [4.488, 5.076, 24.165], [4.683, 0.014, 16.275], [2.045, 5.076, 24.21], [1.458, 2.35, 17.24], [7.755, 6.907, 18.683], [0.325, 5.091, 20.588], [4.49, 8.578, 24.16], [5.851, 5.073, 22.687], [7.346, 1.318, 16.118], [2.729, 0.96, 13.009], [7.608, 3.112, 11.572], [4.007, 4.515, 15.564], [6.382, -0.202, 15.865], [0.859, 1.099, 20.554], [8.148, 0.123, 12.121], [5.718, 7.193, 16.613], [2.436, 8.586, 17.207], [2.764, 8.218, 13.296], [5.773, 8.498, 20.579], [9.318, 5.275, 16.085], [10.124, 1.356, 17.304], [10.031, 7.654, 13.422], [9.637, 9.539, 15.526]]}, "run_times": ["melt and quench of 2 cells with the learned potential PET-MAD, 64 runs (159 atoms): 2,963 to 5,869 s each on 4 vCPUs (AMD EPYC, Intel Xeon).", "r²SCAN relaxation, 126 runs (159 atoms): 98 to 1,283 s each on 16 vCPUs (AMD EPYC, Intel Xeon).", "HSE06 single point, 4 runs (159 atoms): 597 to 708 s each on 16 vCPUs (AMD EPYC)."]}